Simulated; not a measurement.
{"material": "amorphous C₇₂H₁₃N₈Si₇ at 3.075 g/cm³", "family": "covalent amorphous films", "design": {"base": "C", "second": "H", "second_percent": 13, "third": "N", "third_percent": 8, "fourth": "Si", "fourth_percent": 7, "packing": 99}, "nominal_atomic_percent": {"C": 72.0, "H": 13.0, "N": 8.0, "Si": 7.0}, "method": "One cell of this glass, which learned potentials quenched from the melt and DFT then relaxed. One cell's values scatter about the glass's. Springs hindered gas molecules from forming while it was hot, and where there is Si they also hinder any O from bonding to C or H. The density is an input. So fast a quench leaves far more dangling bonds than a real film has, and the composition may really crystallise or unmix. VASP then calculated the cells in r²SCAN+rVV10 at one k-point, without spin. A cell counts as relaxed if no force is over 0.15 eV/Å. A learned potential proposes how the ions follow a strain or a field, and directions in which it slides are pinned. That can leave one cell's modulus a fifth too high. The moduli are Voigt's averages, an upper bound. Neighbours are counted within 0.4 Å of the sum of their covalent radii but not across four-membered rings, and their means are over the atoms other than hydrogen. The mean bond length averages each kind of bond's median, and leaves out bonds to hydrogen. The formation energy is from the elements' crystals and molecules, whose runs had their own cutoff and k-meshes, with no correction. The electrons' responses are plain r²SCAN's. The spectrum is of independent electrons on a finer mesh, with the empty bands raised by HSE06's shift. The index is at 633 nm, from ε∞ in a finite field, with that spectrum's dispersion. A defect's absorption can pull a cell's index below √ε∞.", "check_against_measurements": {"summary": "Against measurements on deposited films, at their measured densities, this method's mean error, and its root-mean-square error in a change, were: Young's modulus 15% high and 31% (9 cases, and 4 with no value); index 31% high and 76% (10 cases, and 7 with no value); dielectric constant κ 4% low and 23% (13 cases, and 1 with no value). Over amorphous materials of all sorts, they were 1% high and 2% for 50 bond lengths, and 1% high and 13% for 53 coordination numbers. The index did no better than predicting no change. No formation energy or thermal conductivity was compared.", "properties": {"Young's modulus": {"bar": "missed, with an error in a change of 31%, against a bar of 22% and 143% for predicting no change", "least_change_taken_as_resolved": "37%"}, "dielectric constant κ": {"bar": "missed, with an error in a change of 23%, against a bar of 15% and 40% for predicting no change", "least_change_taken_as_resolved": "27%"}, "mean bond length": {"bar": "missed, with an error in a change of 2.7% among films, against a bar of 2% and 22% for predicting no change", "least_change_taken_as_resolved": "4%"}, "mean coordination number": {"bar": "missed, with an error in a change of 13% (15% among films), against a bar of 10% and 69% for predicting no change", "least_change_taken_as_resolved": "17%"}}, "failed": {"refractive index": "an error in a change of 76%, against a bar of 3.5% and 18% for predicting no change"}}, "atoms_in_the_cell": {"C": 81, "H": 15, "N": 9, "Si": 8}, "density_g_per_cm3": 3.075, "youngs_modulus_gpa": 534.148, "mean_coordination": 3.663, "mean_bond_length_angstrom": 1.567, "formation_energy_ev_per_atom": 0.366, "pressure_gpa": 18.61, "bulk_modulus_gpa": 307.454, "shear_modulus_gpa": 220.641, "hse06_gap_between_levels_at_gamma_ev": 0.72, "failures": ["It gave no response to a field. Its ε∞ was very uneven or far too large, as a level in the gap can make it, and is left out."], "structure_from_the_learned_potential": {"cubic_cell_side_angstrom": 8.975, "positions_angstrom": {"C": [[4.224, 0.512, 6.548], [1.286, 0.012, 1.85], [4.008, 4.885, 5.386], [4.69, 5.189, 4.005], [0.63, 4.344, 8.482], [8.073, 1.166, 6.618], [2.6, 6.438, 1.766], [1.88, 2.217, 8.89], [2.766, 6.302, 3.116], [4.993, 6.306, 7.181], [7.457, 6.723, 6.636], [0.405, 8.576, 4.233], [6.299, 4.824, 5.75], [7.581, 0.129, 1.015], [8.408, 1.991, 8.767], [4.163, 6.389, 3.397], [4.833, 6.837, 2.136], [5.551, 7.998, 2.346], [0.556, 3.126, 3.817], [1.509, 2.469, 1.354], [3.106, 8.438, 6.781], [1.799, 6.078, 4.065], [8.438, 8.901, 7.452], [2.78, 8.897, 2.124], [3.052, 7.258, 5.818], [1.82, 0.168, 7.067], [5.169, 0.302, 1.682], [1.296, 3.81, 1.72], [3.069, 3.129, 8.548], [8.462, 5.422, 4.672], [0.667, 8.166, 6.889], [7.891, 8.562, 2.258], [0.745, 7.245, 0.081], [4.967, 7.643, 7.798], [5.083, 4.038, 5.992], [4.408, 3.938, 3.183], [0.984, 8.798, 0.39], [5.846, 7.356, 5.203], [6.113, 6.255, 6.222], [0.296, 8.122, 2.726], [0.304, 1.689, 5.727], [2.024, 0.684, 8.534], [3.99, 5.333, 0.182], [7.33, 4.067, 6.388], [8.185, 6.801, 5.273], [1.06, 1.457, 2.168], [6.959, 7.172, 4.237], [3.737, 6.022, 6.383], [2.885, 3.972, 5.032], [1.575, 4.765, 0.636], [3.876, 6.337, 1.146], [5.253, 3.704, 7.469], [8.635, 0.468, 8.945], [3.297, 3.148, 3.879], [0.622, 2.818, 8.262], [3.623, 8.042, 8.123], [6.267, 0.529, 0.69], [7.342, 7.956, 7.437], [0.554, 1.823, 3.386], [1.715, 6.676, 5.359], [1.718, 1.296, 6.137], [0.528, 3.236, 5.289], [0.792, 4.17, 2.963], [1.288, 6.262, 1.149], [5.177, 5.265, 8.28], [6.799, 8.234, 3.199], [3.494, 0.376, 8.796], [6.087, 8.433, 7.843], [0.26, 0.923, 4.422], [4.748, 0.749, 5.301], [0.272, 6.529, 2.355], [8.642, 4.379, 5.791], [3.749, 0.281, 1.232], [0.536, 5.546, 3.531], [0.496, 7.646, 5.4], [4.232, 2.708, 7.956], [6.016, 0.895, 8.258], [7.258, 1.918, 7.719], [2.922, 4.467, 0.06], [6.718, 3.213, 7.27], [4.512, 1.237, 7.885]], "H": [[7.415, 2.931, 4.656], [3.005, 7.29, 8.564], [2.515, 3.09, 3.148], [7.982, 4.08, 2.755], [7.342, 0.808, 5.88], [6.113, 8.241, 5.765], [5.146, 3.085, 5.479], [3.042, 5.59, 7.126], [4.006, 4.241, 2.214], [8.076, 2.361, 0.745], [5.264, 2.725, 0.435], [2.302, 2.107, 6.539], [8.246, 6.365, 1.975], [0.683, 2.684, 7.219], [2.186, 0.989, 5.206]], "N": [[6.874, 2.407, 3.998], [1.823, 3.873, 5.759], [0.899, 6.93, 7.668], [6.029, 3.061, 0.995], [7.065, 4.481, 2.542], [5.182, 1.331, 2.778], [6.283, 5.774, 0.066], [3.065, 8.904, 3.496], [8.368, 4.805, 8.917]], "Si": [[5.907, 2.996, 2.687], [4.175, 7.847, 4.486], [6.241, 0.871, 4.172], [7.876, 6.397, 8.452], [6.645, 5.369, 3.994], [1.056, 5.288, 6.791], [6.962, 4.443, 0.8], [3.812, 1.389, 3.904]]}}, "structure_relaxed_by_dft": {"cubic_cell_side_angstrom": 8.975, "positions_angstrom": {"C": [[4.253, 0.496, 6.565], [1.295, 0.014, 1.849], [3.999, 4.88, 5.375], [4.685, 5.178, 3.993], [0.64, 4.35, 8.475], [8.065, 1.154, 6.616], [2.597, 6.414, 1.772], [1.883, 2.223, 8.898], [2.757, 6.321, 3.131], [4.991, 6.297, 7.169], [7.479, 6.71, 6.631], [0.427, 8.566, 4.236], [6.294, 4.812, 5.742], [7.596, 0.152, 1.015], [8.419, 2.0, 8.758], [4.164, 6.416, 3.431], [4.805, 6.869, 2.147], [5.565, 7.995, 2.304], [0.536, 3.118, 3.82], [1.499, 2.471, 1.36], [3.102, 8.432, 6.804], [1.788, 6.099, 4.063], [8.446, 8.902, 7.452], [2.786, 8.928, 2.126], [3.041, 7.251, 5.84], [1.828, 0.186, 7.062], [5.186, 0.326, 1.665], [1.277, 3.811, 1.722], [3.068, 3.126, 8.553], [8.451, 5.418, 4.652], [0.681, 8.189, 6.888], [7.893, 8.558, 2.25], [0.812, 7.27, 0.071], [4.97, 7.651, 7.765], [5.067, 4.026, 5.994], [4.387, 3.936, 3.159], [1.004, 8.813, 0.387], [5.86, 7.357, 5.222], [6.117, 6.245, 6.22], [0.306, 8.116, 2.717], [0.302, 1.688, 5.73], [2.035, 0.699, 8.535], [3.968, 5.345, 0.155], [7.323, 4.056, 6.382], [8.189, 6.807, 5.263], [1.042, 1.458, 2.169], [6.963, 7.182, 4.242], [3.728, 6.013, 6.378], [2.885, 3.958, 5.026], [1.568, 4.771, 0.651], [3.862, 6.337, 1.155], [5.24, 3.719, 7.473], [8.657, 0.479, 8.946], [3.29, 3.146, 3.865], [0.632, 2.83, 8.26], [3.62, 8.045, 8.135], [6.287, 0.561, 0.688], [7.364, 7.938, 7.481], [0.535, 1.816, 3.382], [1.709, 6.65, 5.394], [1.722, 1.318, 6.14], [0.507, 3.227, 5.289], [0.771, 4.17, 2.968], [1.285, 6.249, 1.146], [5.144, 5.24, 8.261], [6.791, 8.232, 3.194], [3.505, 0.387, 8.793], [6.101, 8.439, 7.839], [0.254, 0.906, 4.424], [4.767, 0.735, 5.291], [0.262, 6.531, 2.341], [8.638, 4.379, 5.787], [3.758, 0.297, 1.232], [0.53, 5.552, 3.526], [0.502, 7.629, 5.405], [4.225, 2.708, 7.948], [6.038, 0.902, 8.252], [7.265, 1.909, 7.707], [2.923, 4.457, 0.077], [6.714, 3.208, 7.267], [4.524, 1.238, 7.886]], "H": [[7.374, 2.937, 4.684], [3.024, 7.291, 8.601], [2.49, 3.047, 3.157], [7.976, 4.114, 2.752], [7.333, 0.791, 5.879], [6.149, 8.235, 5.791], [5.143, 3.073, 5.477], [3.036, 5.567, 7.124], [3.978, 4.231, 2.192], [8.084, 2.385, 0.734], [5.287, 2.675, 0.413], [2.294, 2.133, 6.551], [8.233, 6.367, 1.957], [0.708, 2.707, 7.215], [2.217, 1.044, 5.21]], "N": [[6.898, 2.398, 3.983], [1.823, 3.854, 5.759], [0.957, 6.968, 7.692], [6.032, 3.035, 0.984], [7.046, 4.484, 2.534], [5.191, 1.324, 2.778], [6.247, 5.751, 0.073], [3.064, 8.905, 3.491], [8.369, 4.802, 8.926]], "Si": [[5.906, 2.998, 2.686], [4.175, 7.863, 4.528], [6.25, 0.869, 4.175], [7.794, 6.341, 8.437], [6.641, 5.369, 4.001], [1.038, 5.294, 6.771], [6.955, 4.417, 0.801], [3.818, 1.381, 3.919]]}}, "run_times": ["melt and quenches on learned NEPs in LAMMPS, and an anneal on PET-MAD-S 1.6, 6 runs (108 to 114 atoms): 4,875 to 5,199 s each on 4 vCPUs (AMD EPYC).", "r²SCAN+rVV10 relaxation in VASP, 6 runs (108 to 114 atoms): 290 to 505 s each on 16 vCPUs (AMD EPYC, Intel Xeon).", "r²SCAN response to a field in VASP (113 atoms): 1,395 s on 16 vCPUs (AMD EPYC).", "r²SCAN+rVV10 force constants in VASP (113 atoms): 813 s on 16 vCPUs (AMD EPYC).", "r²SCAN+rVV10 elastic constants in VASP, 6 runs (108 to 114 atoms): 522 to 824 s each on 16 vCPUs (AMD EPYC).", "HSE06 levels in VASP, 4 runs (108 to 114 atoms): 100 to 426 s each on 16 vCPUs (AMD EPYC).", "r²SCAN optical spectrum in VASP, 4 runs (108 to 114 atoms): 331 to 432 s each on 16 vCPUs (AMD EPYC).", "r²SCAN response to a field in VASP, with no result, 3 runs: 46 to 1,865 s each on 16 vCPUs (AMD EPYC)."]}